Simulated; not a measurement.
{"formula": "C18H14ClN3O3", "space_group": "P-1", "property": "band gap", "method": {"name": "HSE06, without phonons or spin–orbit coupling, but for the values that name the coupling", "program": "dft", "known_error": "In our tests on crystals of molecules or rare-gas atoms, HSE06's gap was 2 to 4.6 eV narrower than our G₀W₀'s and 3.8 narrower than one measured band gap, though 0.3 above one edge of absorption."}, "notes": ["Coordinates of k are in the reciprocal axes of the conventional cell."], "structure": {"cell": {"a": 8.229, "b": 8.814, "c": 11.682, "alpha": 75.8, "beta": 69.63, "gamma": 77.71}, "sites": [["C", "2i", 0.0158, 0.0446, 0.3481], ["C", "2i", 0.0616, 0.0833, 0.6461], ["C", "2i", 0.0878, 0.8084, 0.64], ["C", "2i", 0.1831, 0.2367, 0.3407], ["C", "2i", 0.1783, 0.0992, 0.9327], ["C", "2i", 0.1779, 0.2607, 0.8941], ["C", "2i", 0.2001, 0.0626, 0.333], ["C", "2i", 0.2346, 0.0219, 0.0337], ["C", "2i", 0.2405, 0.0601, 0.632], ["C", "2i", 0.2396, 0.3403, 0.9561], ["C", "2i", 0.2649, 0.7829, 0.626], ["C", "2i", 0.2932, 0.1004, 0.0982], ["C", "2i", 0.2988, 0.2622, 0.0556], ["C", "2i", 0.2956, 0.7736, 0.1543], ["C", "2i", 0.3398, 0.912, 0.6231], ["C", "2i", 0.3412, 0.0153, 0.2131], ["C", "2i", 0.3635, 0.8389, 0.2201], ["C", "2i", 0.4416, 0.7344, 0.303], ["H", "2i", 0.0114, 0.7991, 0.3506], ["H", "2i", 0.0411, 0.5905, 0.6175], ["H", "2i", 0.1345, 0.3229, 0.8153], ["H", "2i", 0.1353, 0.0321, 0.885], ["H", "2i", 0.2223, 0.409, 0.4738], ["H", "2i", 0.2432, 0.9929, 0.4117], ["H", "2i", 0.2482, 0.5891, 0.1037], ["H", "2i", 0.3022, 0.1595, 0.6264], ["H", "2i", 0.2996, 0.4257, 0.5717], ["H", "2i", 0.3429, 0.6684, 0.6165], ["H", "2i", 0.3512, 0.3252, 0.1006], ["H", "2i", 0.3192, 0.5355, 0.2342], ["H", "2i", 0.4638, 0.05, 0.2089], ["H", "2i", 0.4783, 0.8949, 0.612], ["O", "2i", 0.1887, 0.4383, 0.5548], ["O", "2i", 0.2268, 0.8615, 0.0659], ["O", "2i", 0.3016, 0.3071, 0.3349], ["N", "2i", 0.0146, 0.3016, 0.3561], ["N", "2i", 0.2854, 0.6207, 0.1673], ["N", "2i", 0.4916, 0.3554, 0.6299], ["Cl", "2i", 0.2441, 0.5426, 0.9056]], "relaxed_in": "r²SCAN+rVV10", "starting_structure": "a measured one from the Crystallography Open Database"}, "values": {"band_gap_eV": 4.18, "gap_type": "direct", "valence_top_at": "zone-boundary point k = (0, 0.5, 0)", "conduction_bottom_at": "zone-boundary point k = (0, 0.5, 0)", "least_direct_gap_eV": 4.18, "band_gap_with_spin_orbit_eV": 4.18}, "ground_state": {"method": "r²SCAN+rVV10", "program": "dft", "energy_above_hull_meV_per_atom": 249, "band_gap_eV": 3.36, "magnetic_order": "none"}, "notes_on_the_results": {"notes": ["Spin–orbit coupling doesn't change the gap in r²SCAN on this structure, and so is taken not to change HSE06's.", "The remaining notes are on the crystal's structure and ground state.", "Its volume ends 8% smaller than in the measured structure from which it began. The calculation leaves out thermal and zero-point expansion."]}, "run_times": {"this_property": ["HSE06 single point with band energies (78 atoms, 12 k-points, bands at 6 k-points): 1.9 min on 32 vCPUs (Intel Xeon).", "r²SCAN single point, 2 runs (78 atoms): 9 s (18 k-points) and 38 s (60 k-points) on 16 vCPUs.", "r²SCAN single point with band energies, 3 runs (78 atoms, 18 k-points): from 10 s (bands at 15 k-points) to 56 s (bands at 94 k-points) on 16 vCPUs, summing to 81 s.", "r²SCAN+SOC single point with band energies (78 atoms, 18 k-points, with a search for the band edges over many further k-points): 34 s on 16 vCPUs (AMD EPYC).", "Together these used 1.7 vCPU-hours.", "Of these, the runs added for a study of the band edges with spin–orbit coupling (methods run: r²SCAN, r²SCAN+SOC) used 43 vCPU-minutes.", "A calculation may also rest on runs that weren't added for it."]}}